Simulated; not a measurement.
{"formula": "ScNiAl", "space_group": "Pnma", "property": "plasma frequency and Fermi velocity", "method": {"name": "r²SCAN", "program": "The DFT code and BoltzTraP2 26.3.1", "known_error": "In our tests on 28 metals, its plasma frequencies missed the measured ones by 13% in the median and were mostly too high, most of all in the magnets Fe and FeSn, at 1.7 and 2.6 times the measured."}, "notes": ["BoltzTraP2 interpolated the bands from 470 irreducible k-points. The sums over the Fermi surface are at 300 K, without spin–orbit coupling. The plasma frequency is Drude's, unscreened. All electrons are taken to have one mean free path λ, which isn't calculated. Correlations that make electrons heavier are left out."], "values": {"plasma_frequency_eV": 3.51, "rms_fermi_velocity_1e5_m_per_s": 4.08, "resistivity_times_mean_free_path_1e-16_ohm_m2": 17.4, "lowest_plasma_frequency_eV": 2.78, "highest_plasma_frequency_eV": 3.89, "resistivity_times_mean_free_path_along_best_axis_1e-16_ohm_m2": 14.2, "resistivity_times_mean_free_path_along_worst_axis_1e-16_ohm_m2": 23.9}, "structure": {"cell": {"a": 6.268, "b": 4.122, "c": 7.321}, "sites": [["Sc", "4c", 0.0317, 0.25, 0.177], ["Ni", "4c", 0.2625, 0.25, 0.8786], ["Al", "4c", 0.1439, 0.25, 0.5592]], "relaxed_in": "r²SCAN", "starting_structure": "a calculated one from the Open Quantum Materials Database"}, "ground_state": {"method": "r²SCAN", "program": "dft", "energy_above_hull_meV_per_atom": 0, "magnetic_order": "none"}, "notes_on_the_results": {"notes": ["The plasma frequency is 3.89 eV along b, 3.75 along a and 2.78 along c, with a root mean square of 3.51. On their own k-mesh, these sums have 0.45 states per eV and atom at the Fermi level.", "The resistivity times λ is 14.2 × 10⁻¹⁶ Ω m² along b, 16.7 along a and 23.9 along c, with a harmonic mean of 17.4."]}, "run_times": {"this_property": ["r²SCAN single point with band energies, 5 runs (12 atoms, 224 k-points): from 7 s (bands at 81 k-points) to 17 s (bands at 320 k-points) on 16 vCPUs (AMD EPYC), summing to 64 s.", "BoltzTraP2, band interpolation and Boltzmann transport, 3 runs (12 atoms, 8 bands): from 3 s (81 irreducible k-points) to 6 s (470 irreducible k-points) on 4 vCPUs (AMD EPYC), summing to 13 s.", "Together these used 18 vCPU-minutes."]}}